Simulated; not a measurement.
{"formula": "Au4GaAl", "space_group": "P4/mmm", "property": "relaxed structure and formation energy", "method": {"name": "r²SCAN", "program": "our DFT code", "known_error": "On alloys and other crystals with few anions or none in our tests, it missed measured formation enthalpies by 0.05 eV per atom and volumes by 1.5% on average. Its competing phases and elements may have used any of our builds. Put on one zero, their energies agreed within 0.13 meV per atom in nine of ten, but about one magnetic run in fifty ended in another state."}, "notes": ["A learned potential took the relaxation's first steps, and DFT finished it. No distortion of lower symmetry was looked for, except any that an order of spins or orbitals brings, so the crystal may be unstable against one.", "The values with spin–orbit coupling rest on a further run, with no atom moved. All the others leave it out. In our tests on six compounds, our DFT code and VASP differed by 0.01 eV per atom on average in the coupling's effect on the formation energy.", "The hull is built from a list of measured and predicted phases of these elements, in the same method. Most of those were relaxed by a learned potential and then loosely by DFT, which in a few left the potential's cell as it was.", "In our tests the cohesive energies of 22 transition metals missed by 0.4 eV per atom on average, and a compound carries its elements' errors in proportion.", "The states at the Fermi level are averaged over about 0.1 eV.", "A label such as Au1 counts that element's sites, in the structure's order.", "The formation energy is relative to fcc Au, α-Ga and fcc Al.", "Our list of phases has no other structure of this formula, so none was compared."], "values": {"formation_energy_eV_per_atom": -0.185, "energy_above_hull_meV_per_atom": 59, "cohesive_energy_eV_per_atom": 3.54, "band_gap_eV": 0.0, "states_at_fermi_level_per_eV_per_atom": 0.26, "unenhanced_sommerfeld_coefficient_mJ_per_K2_per_mol_of_atoms": 0.61, "density_g_per_cm3": 14.6, "volume_Å3_per_atom": 16.76, "magnetic_order": "none", "formation_energy_with_spin_orbit_eV_per_atom": -0.197, "band_gap_with_spin_orbit_eV": 0.0, "states_at_fermi_level_with_spin_orbit_per_eV_per_atom": 0.26, "dimensions_of_bonding": 3, "is_polar": false, "nearest_neighbours_Å": {"Au–Au": 2.72, "Au–Al": 2.76, "Au–Ga": 2.79}, "neighbours": {"Au1": "5 Au (1 at 2.72 and 4 at 2.88 Å), 4 Al at 2.76 Å and 1 Ga at 2.99 Å", "Au2": "4 Ga at 2.79 Å, 5 Au (1 at 2.81 and 4 at 2.88 Å) and 1 Al at 2.94 Å", "Ga": "10 Au (8 at 2.79 and 2 at 2.99 Å)", "Al": "10 Au (8 at 2.76 and 2 at 2.94 Å)"}, "shortest_distances_of_other_pairs_Å": {"Ga–Ga": 3.4, "Al–Al": 3.4}, "lowest_mixture_of_other_formulas": [{"formula": "Au8Al3", "space_group": "R-3c", "share_of_atoms": 0.5, "formation_energy_eV_per_atom": -0.274, "structure_is_from": "the Materials Project"}, {"formula": "Au3Ga2", "space_group": "Pnma", "share_of_atoms": 0.417, "formation_energy_eV_per_atom": -0.187, "structure_is_from": "Alexandria"}, {"formula": "Au7Al4", "space_group": "P2_1/m", "share_of_atoms": 0.083, "formation_energy_eV_per_atom": -0.349, "structure_is_from": "our own calculations"}], "energy_above_that_mixture_meV_per_atom": 59}, "structure": {"cell": {"a": 3.401, "c": 8.696}, "sites": [["Au", "2g", 0, 0, 0.3437], ["Au", "2h", 0.5, 0.5, 0.1618], ["Ga", "1a", 0, 0, 0], ["Al", "1d", 0.5, 0.5, 0.5]], "relaxed_in": "r²SCAN", "before_relaxation": {"source": "a calculated one from the Alexandria database", "space_group": "P4/mmm", "cell": {"a": 3.438, "c": 8.805}, "sites": [["Au", "2g", 0, 0, 0.3438], ["Au", "2h", 0.5, 0.5, 0.1628], ["Ga", "1a", 0, 0, 0], ["Al", "1d", 0.5, 0.5, 0.5]]}}, "notes_on_the_results": {"notes": ["No lower state came from starting with parallel spins."]}, "run_times": {"relaxation_and_ground_state": ["The learned potential PET-MAD, first guess at the structure, which DFT may not use (6 atoms): 13 s on 4 vCPUs (AMD EPYC).", "Our DFT code, r²SCAN single point, 5 runs (6 atoms): from 6 s (100 k-points, spin-polarised) to 10 s (300 k-points, spin-polarised, light settings) on 4 vCPUs (AMD EPYC), summing to 41 s.", "Our DFT code, r²SCAN relaxation (6 atoms, 384 k-points, 9 steps): 27 s on 4 vCPUs (AMD EPYC).", "Our DFT code, r²SCAN relaxation (6 atoms, 800 k-points, 6 steps): 10 s on 16 vCPUs (AMD EPYC).", "Our DFT code, r²SCAN single point with band energies (6 atoms, 432 k-points, bands at 205 k-points): 16 s on 4 vCPUs (AMD EPYC).", "Our DFT code, r²SCAN single point with density of states (6 atoms, 216 k-points, 1,728-point k-mesh for the density of states): 12 s on 4 vCPUs (AMD EPYC).", "Our DFT code, r²SCAN+SOC single point with density of states (6 atoms, 216 k-points, 1,728-point k-mesh for the density of states): 11 s on 16 vCPUs (AMD EPYC).", "Together these used 13 vCPU-minutes."]}}